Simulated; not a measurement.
{"formula": "VCrC", "space_group": "P3m1", "property": "altermagnetism and spin splitting", "method": {"name": "r²SCAN", "program": "dft", "known_error": "Its classing of a given order agreed with a second analysis for all 137 antiferromagnets in our tests, so it is as sure as the calculated order and structure."}, "notes": ["The remaining notes are on the crystal's structure and ground state.", "r²SCAN puts the magnetic metals Cr, Fe and Co too low in energy beside many of their compounds, so one that has been made can seem unstable, most of all where that element is among its competing phases.", "r²SCAN can give a metal moments that are too large, or that the real one lacks, and can choose the wrong order."], "caution": "The crystal's structure or ground state is in some doubt; see the notes after the results.", "values": {"is_altermagnet": false, "largest_spin_moment_within_a_sphere_μB": 0.74}, "structure": {"cell": {"a": 2.857, "c": 4.352}, "sites": [["V", "1a", 0, 0, 0], ["Cr", "1b", "1/3", "2/3", 0.4933], ["C", "1c", "2/3", "1/3", 0.7383]], "relaxed_in": "r²SCAN", "starting_structure": "a calculated one from the Alexandria database"}, "ground_state": {"method": "r²SCAN", "program": "dft", "energy_above_hull_meV_per_atom": 155, "magnetic_order": "antiferromagnetic"}, "notes_on_the_results": {"notes": ["In the calculated order, spins are opposed in 2/3 of the Cr–Cr pairs at 2.86 Å. The real crystal's pattern can be another.", "It isn't an altermagnet, since a translation takes one spin's atoms to the other's, which makes the two spins' bands the same at every k-point. None of the orders that were searched is one.", "The remaining notes are on the crystal's structure and ground state.", "Another structure of this formula, one from the Materials Project in space group P2_12_12, lies 26 meV per atom below the crystal.", "In its magnetic order, a distortion strains the crystal by up to 0.3%, which is averaged out in the structure that is given."]}}